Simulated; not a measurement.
{"formula": "Ca2InGaSe5", "space_group": "Cmc2_1", "property": "effective masses", "method": {"name": "r²SCAN+rVV10 without spin–orbit coupling or phonons, as the bare bands' conductivity masses, averaged over each edge's carriers at 300 K", "program": "The DFT code and BoltzTraP2 26.3.1", "known_error": "In our tests against HSE06 with spin–orbit coupling, r²SCAN's mean masses were 8% off for the electrons of 12 semiconductors and 13% off for the holes of nine, which were mostly too light."}, "notes": ["A carrier's mass is the harmonic mean over directions.", "The distance to the next band is the least at one k-point, among the states within 0.1 eV of the edge.", "Spin–orbit coupling on its heavy atoms can change the masses markedly.", "Coordinates of k are in the reciprocal axes of the conventional cell.", "The remaining notes are on the crystal's structure and ground state.", "The gap in r²SCAN+rVV10 is typically 20 to 30% too narrow, by our tests."], "values": {"electron_mass_mₑ": 0.38, "electron_masses_by_direction_mₑ": {"along a": 0.18, "along c": 0.56, "along b": 1.4}, "electron_density_of_states_mass_mₑ": 0.5, "effective_density_of_conduction_states_at_300_K_per_cm3": 9e+18, "conduction_bottom_at": "zone-boundary point k = (0, 1, 0)", "distance_to_the_next_conduction_band_eV": 0.29, "hole_mass_mₑ": 1.3, "hole_masses_by_direction_mₑ": {"along c": 0.65, "along a": 2.1, "along b": 4.2}, "hole_density_of_states_mass_mₑ": 2.4, "effective_density_of_valence_states_at_300_K_per_cm3": 9.5e+19, "valence_top_at": "Γ", "distance_to_the_next_valence_band_eV": 0.02}, "structure": {"cell": {"a": 3.926, "b": 18.263, "c": 12.232}, "sites": [["Ca", "4a", 0, 0.1097, 0], ["Ca", "4a", 0, 0.1207, 0.3634], ["In", "4a", 0, 0.2196, 0.6434], ["Ga", "4a", 0, 0.4396, 0.23], ["Se", "4a", 0, 0.0448, 0.6165], ["Se", "4a", 0, 0.2817, 0.9905], ["Se", "4a", 0, 0.314, 0.2956], ["Se", "4a", 0, 0.3616, 0.6758], ["Se", "4a", 0, 0.4994, 0.3999]], "relaxed_in": "r²SCAN+rVV10", "starting_structure": "a calculated one from the Alexandria database"}, "ground_state": {"method": "r²SCAN+rVV10", "program": "dft", "energy_above_hull_meV_per_atom": 37, "magnetic_order": "none"}, "run_times": {"this_property": ["r²SCAN+rVV10 single point with band energies, 6 runs (18 atoms, 24 k-points): from 18 s (bands at 34 k-points) to 1.9 min (bands at 320 k-points) on 16 vCPUs (AMD EPYC), summing to 7.1 min.", "BoltzTraP2, band interpolation and Boltzmann transport (18 atoms, 8 bands, 706 irreducible k-points): 13 s on 4 vCPUs (AMD EPYC).", "Together these used 1.9 vCPU-hours."]}}